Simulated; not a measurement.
{"material": "amorphous SiO₂/largely crystalline HfO₂ with an oxide layer of Ta, at 3.6×10¹⁴ cations/cm²", "family": "thinner and thicker dipole layers between amorphous silica and largely crystalline hafnia", "design": {"dopant": "Ta", "codopant": null, "share": 50, "cations": 4}, "added_cations_1e14_per_cm2": {"Ta": 3.63}, "method": "Learned potentials made this structure. NEP89 quenched the two films, and PET-MAD relaxed them, and then, with every mass set to 25 u, melted the middle of the stack at 5000 K, held it at 3200 K for 4.5 ps, cooled it to 1400 K in 9 ps and then to 100 K, and relaxed it. r²SCAN at 500 eV (PAW, Γ point, dipole correction) then relaxed it for up to 12 steps, towards 0.12 eV/Å. Atoms tagged 0 stayed where the potentials put them, and those tagged 2 moved as one body. The undoped stacks' and crystalline oxides' values were calculated beforehand in the DFT code, with the same PAW files. A threshold shift is the vacuum step of a blank, which is the same stack with a layer of HfO₂, less this stack's. The blank's layer has as many cations as this one. What HSE06 adds to the blank is taken from a blank with eight. No cell was tested for whether bonds still join the silica to the hafnia.", "check_against_measurements": "At this dose the method failed its check. With La, Al and Y, mean shifts from the blank were 0.165 V off, where predicting no shift gives 0.166, though the three came out in the measured order. From the stack with no layer, which wasn't the check's zero, they were 0.05 V off. The measured values were interpolated or scaled from other doses, and the other elements and quantities are unchecked at this one. Measured with Ta alone, in other stacks: about +0.1 V from a cap of unknown dose (Sato et al., VLSI Symposium 2008).", "limits": "There is no silicon channel, gate metal or fixed charge, and the layer was put at the interface by hand. The potentials have no explicit long-range electrostatics. PET-MAD's energies favour large dipoles more than r²SCAN's do, so it probably exaggerates differences between layers. The slab's free faces can set its gap. The melt's height is fixed by an assumed volume for each oxide, which the added thickness mostly repeats.", "note": "This is one small glass. Its step scatters from glass to glass by 0.6 to 1.2 V, depending on the layer, so only the mean of many is a prediction. A state's shares are as the DFT code divides it among the atoms, and another division would give other shares.", "zero_of_the_shifts": "The blank only adds HfO₂ to HfO₂, which should shift nothing, yet its vacuum step lies 0.21 ± 0.05 V from that of the stack with no layer, for an unknown cause. So the zero of these shifts is unsure by about that much, and those from the blank were mostly more negative than the measured ones.", "threshold_shift_of_all_cells_V": {"mean": -0.264, "standard_error": 0.068, "cells": 128, "mean_from_the_stack_with_no_layer": -0.051}, "r2SCAN": {"vacuum_step_hafnia_less_silica_eV": -1.749, "slab_gap_eV": 4.35, "highest_filled_state_shares": {"Si": 0.0, "O": 0.95, "Hf": 0.05, "Ta": 0.0}, "lowest_empty_state_shares": {"Si": 0.01, "O": 0.38, "Hf": 0.07, "Ta": 0.54}, "threshold_shift_V": 0.597, "largest_force_left_eV_per_angstrom": 0.106, "dopants": {"Ta": {"effective_coordination_number": 4.61, "oxygen_bond_angstrom": 1.905, "share_of_its_oxygens_on_Si": 0.39, "share_of_its_oxygens_on_Hf": 0.56}}, "Si_O_Si_bridges": 42, "oxygens_on_one_Si": 12, "O_O_bonds": 0}, "structure_from_the_learned_potentials": {"cell_angstrom": [10.5, 10.5, 28.0], "elements": "Si O O O O Si O Si O O O O O O O O Si O O O O Si Si O Si Si Si Si O O O O O O O O O Si O O O Si Si O O O Si O Si Si Si Si O O Si O O O O O O O Si Si O O Si Si O Si O O Hf O O O Hf O O Hf O Hf Hf Hf O O O Hf Hf Hf O O O O O O O O O O O Hf O Hf Hf O O O Hf Hf O Hf O Hf O O O O O Hf Hf O O O O O Hf O O O O Hf Hf O Hf O O O O O O O Hf Hf Ta O Ta O O O O Ta O O Ta O O O", "tags": "11111001100110100000000001110111011111111100100110011011011010110000000121211111112121121212121212212222112111111121222221222111221221112222122211111111111111", "positions_angstrom": [[2.709, 0.287, 11.17], [5.828, 4.182, 11.161], [0.474, 0.442, 13.152], [2.648, 9.66, 12.332], [4.05, 0.131, 10.268], [8.188, 0.898, 6.734], [1.486, 5.811, 5.085], [3.15, 2.164, 13.503], [10.232, 6.641, 11.266], [5.612, 6.841, 7.081], [10.018, 4.666, 8.344], [8.152, 3.485, 9.938], [7.383, 3.327, 15.702], [2.063, 1.444, 7.705], [8.601, 8.62, 10.446], [3.98, 1.221, 5.756], [5.26, 0.381, 6.327], [0.76, 6.857, 7.4], [5.217, 0.581, 7.927], [10.128, 4.132, 5.838], [8.543, 2.496, 7.06], [6.962, 6.324, 7.88], [1.515, 7.2, 5.994], [6.756, 0.891, 5.922], [4.861, 9.972, 9.036], [0.694, 5.336, 11.127], [9.617, 2.743, 10.218], [9.539, 1.08, 12.822], [9.312, 0.175, 5.759], [9.15, 2.237, 13.904], [7.805, 5.978, 11.056], [1.495, 5.177, 12.545], [3.102, 7.544, 6.208], [3.519, 7.957, 17.249], [4.082, 3.43, 13.136], [2.622, 1.697, 12.015], [6.262, 9.448, 9.667], [7.617, 2.457, 14.403], [1.521, 0.12, 10.046], [10.349, 1.84, 9.039], [6.409, 5.382, 9.05], [5.545, 3.921, 12.714], [1.259, 4.335, 5.798], [4.125, 8.691, 8.342], [1.518, 5.63, 9.732], [7.865, 5.227, 7.014], [2.407, 1.551, 6.074], [8.418, 7.61, 12.964], [8.738, 7.268, 11.413], [0.943, 5.465, 8.221], [9.067, 4.085, 7.093], [7.743, 9.122, 9.115], [8.458, 10.372, 12.908], [0.387, 9.993, 7.624], [7.336, 10.107, 13.999], [6.761, 2.976, 13.146], [1.448, 0.438, 5.378], [9.362, 1.621, 11.339], [2.291, 5.827, 15.159], [7.754, 7.709, 8.313], [0.024, 3.883, 10.914], [8.077, 10.421, 8.079], [7.119, 4.708, 10.326], [1.283, 6.067, 13.91], [0.643, 8.482, 5.441], [5.111, 9.277, 6.002], [0.287, 9.986, 6.001], [4.492, 8.036, 6.886], [2.027, 2.975, 5.341], [0.948, 0.635, 8.625], [1.867, 4.512, 7.301], [2.565, 9.637, 15.251], [8.474, 9.689, 21.377], [7.027, 0.994, 14.791], [4.593, 9.682, 22.863], [3.533, 2.706, 19.392], [10.146, 0.857, 18.702], [5.683, 3.03, 18.135], [5.848, 5.934, 18.945], [8.968, 7.438, 14.865], [7.771, 9.164, 15.25], [4.705, 7.758, 18.836], [0.639, 0.928, 22.474], [2.264, 6.29, 17.123], [7.358, 0.94, 21.094], [6.465, 8.213, 18.075], [7.094, 6.492, 15.694], [5.89, 0.935, 22.487], [7.47, 6.307, 17.84], [3.231, 6.173, 21.383], [3.292, 1.109, 17.264], [1.784, 9.675, 22.901], [8.777, 6.416, 19.322], [4.593, 6.177, 22.864], [3.73, 9.709, 19.128], [1.785, 6.173, 22.902], [6.499, 0.695, 18.209], [7.038, 6.189, 22.915], [1.788, 2.674, 22.9], [0.66, 5.939, 18.426], [4.643, 4.433, 20.899], [0.641, 7.926, 22.478], [4.639, 0.93, 20.902], [0.64, 4.426, 22.477], [2.262, 9.715, 17.464], [0.168, 3.617, 16.666], [4.596, 2.685, 22.856], [4.602, 5.52, 16.684], [7.53, 2.538, 17.543], [10.199, 7.91, 18.692], [4.489, 7.759, 14.616], [4.622, 1.149, 18.736], [1.077, 7.998, 17.134], [10.14, 4.205, 18.663], [9.886, 0.94, 20.89], [2.692, 4.104, 17.412], [9.89, 7.934, 20.894], [4.643, 7.925, 20.905], [9.843, 9.689, 22.848], [5.89, 4.435, 22.489], [8.476, 6.189, 21.383], [0.886, 9.684, 18.992], [7.361, 7.937, 21.097], [7.039, 2.687, 22.909], [7.036, 9.687, 22.906], [8.787, 9.6, 19.059], [4.362, 4.424, 18.677], [8.874, 7.776, 17.102], [2.112, 0.926, 21.086], [9.844, 6.184, 22.856], [8.75, 2.538, 19.235], [8.474, 2.69, 21.378], [3.229, 9.676, 21.384], [8.772, 0.922, 17.141], [7.541, 9.735, 17.257], [3.303, 6.205, 19.165], [9.888, 4.437, 20.893], [2.117, 7.924, 21.093], [7.361, 4.442, 21.098], [2.113, 4.425, 21.088], [0.818, 2.546, 18.806], [9.846, 2.685, 22.85], [5.892, 7.933, 22.492], [3.229, 2.677, 21.379], [1.346, 9.351, 13.819], [10.332, 8.87, 14.776], [5.32, 6.226, 15.132], [10.276, 6.004, 14.513], [5.423, 9.898, 16.224], [0.879, 0.767, 16.944], [5.624, 5.319, 13.551], [1.677, 2.572, 16.685], [5.946, 9.575, 13.386], [2.163, 2.512, 14.786], [4.545, 9.756, 14.684], [8.311, 4.483, 17.735], [4.111, 1.002, 14.095], [1.592, 7.562, 13.337]]}, "structure_after_r2SCAN": {"cell_angstrom": [10.5, 10.5, 28.0], "elements": "Si O O O O Si O Si O O O O O O O O Si O O O O Si Si O Si Si Si Si O O O O O O O O O Si O O O Si Si O O O Si O Si Si Si Si O O Si O O O O O O O Si Si O O Si Si O Si O O Hf O O O Hf O O Hf O Hf Hf Hf O O O Hf Hf Hf O O O O O O O O O O O Hf O Hf Hf O O O Hf Hf O Hf O Hf O O O O O Hf Hf O O O O O Hf O O O O Hf Hf O Hf O O O O O O O Hf Hf Ta O Ta O O O O Ta O O Ta O O O", "tags": "11111001100110100000000001110111011111111100100110011011011010110000000121211111112121121212121212212222112111111121222221222111221221112222122211111111111111", "positions_angstrom": [[2.713, 0.249, 11.131], [5.839, 4.089, 11.073], [0.517, 0.332, 13.006], [2.73, 9.595, 12.266], [4.057, 0.157, 10.243], [8.188, 0.898, 6.734], [1.486, 5.811, 5.085], [3.212, 2.088, 13.424], [10.245, 6.589, 11.229], [5.612, 6.841, 7.081], [10.018, 4.666, 8.344], [8.149, 3.443, 9.858], [7.492, 3.243, 15.568], [2.063, 1.444, 7.705], [8.616, 8.582, 10.424], [3.98, 1.221, 5.756], [5.26, 0.381, 6.327], [0.76, 6.857, 7.4], [5.217, 0.581, 7.927], [10.128, 4.132, 5.838], [8.543, 2.496, 7.06], [6.962, 6.324, 7.88], [1.515, 7.2, 5.994], [6.756, 0.891, 5.922], [4.861, 9.972, 9.036], [0.703, 5.282, 11.086], [9.607, 2.714, 10.166], [9.582, 0.98, 12.702], [9.312, 0.175, 5.759], [9.218, 2.139, 13.787], [7.822, 5.911, 10.994], [1.558, 5.088, 12.461], [3.102, 7.544, 6.208], [3.634, 7.827, 17.106], [4.134, 3.361, 13.069], [2.617, 1.658, 11.963], [6.265, 9.445, 9.669], [7.687, 2.357, 14.276], [1.509, 0.085, 10.034], [10.362, 1.846, 8.989], [6.383, 5.366, 9.02], [5.595, 3.824, 12.625], [1.259, 4.335, 5.798], [4.125, 8.691, 8.342], [1.543, 5.592, 9.717], [7.865, 5.227, 7.014], [2.407, 1.551, 6.074], [8.418, 7.524, 12.902], [8.744, 7.206, 11.35], [0.943, 5.465, 8.221], [9.067, 4.085, 7.093], [7.743, 9.121, 9.11], [8.511, 10.272, 12.808], [0.387, 9.993, 7.624], [7.397, 10.006, 13.903], [6.804, 2.857, 13.032], [1.448, 0.438, 5.378], [9.35, 1.546, 11.237], [2.415, 5.724, 15.022], [7.754, 7.709, 8.313], [-0.005, 3.844, 10.895], [8.077, 10.421, 8.079], [7.117, 4.659, 10.257], [1.37, 5.986, 13.811], [0.643, 8.482, 5.441], [5.111, 9.277, 6.002], [0.287, 9.986, 6.001], [4.492, 8.036, 6.886], [2.027, 2.975, 5.341], [0.948, 0.635, 8.625], [1.867, 4.512, 7.301], [2.629, 9.538, 15.14], [8.636, 9.538, 21.221], [7.105, 0.898, 14.702], [4.755, 9.531, 22.708], [3.674, 2.563, 19.241], [10.259, 0.715, 18.552], [5.773, 2.873, 17.912], [5.969, 5.79, 18.787], [9.037, 7.328, 14.767], [7.836, 9.057, 15.147], [4.825, 7.618, 18.682], [0.801, 0.776, 22.318], [2.391, 6.15, 16.993], [7.521, 0.789, 20.938], [6.589, 8.086, 17.956], [7.162, 6.396, 15.585], [6.053, 0.784, 22.332], [7.585, 6.175, 17.7], [3.393, 6.022, 21.227], [3.369, 0.982, 17.142], [1.946, 9.524, 22.746], [8.917, 6.261, 19.167], [4.756, 6.025, 22.709], [3.86, 9.566, 18.981], [1.948, 6.021, 22.746], [6.631, 0.567, 18.098], [7.201, 6.037, 22.76], [1.951, 2.522, 22.745], [0.79, 5.798, 18.294], [4.806, 4.281, 20.744], [0.804, 7.774, 22.323], [4.802, 0.779, 20.746], [0.803, 4.274, 22.322], [2.372, 9.58, 17.33], [0.254, 3.504, 16.546], [4.758, 2.533, 22.701], [4.679, 5.409, 16.549], [7.645, 2.406, 17.386], [10.332, 7.762, 18.54], [4.553, 7.674, 14.468], [4.74, 1.009, 18.572], [1.194, 7.854, 16.992], [10.241, 4.082, 18.518], [10.048, 0.788, 20.734], [2.8, 3.971, 17.278], [10.053, 7.782, 20.739], [4.806, 7.773, 20.749], [10.006, 9.537, 22.692], [6.052, 4.284, 22.334], [8.639, 6.037, 21.227], [1.007, 9.544, 18.853], [7.524, 7.785, 20.941], [7.201, 2.535, 22.754], [7.198, 9.535, 22.751], [8.915, 9.462, 18.918], [4.494, 4.274, 18.514], [8.99, 7.64, 16.967], [2.275, 0.774, 20.93], [10.007, 6.032, 22.7], [8.875, 2.394, 19.081], [8.637, 2.538, 21.223], [3.392, 9.525, 21.229], [8.882, 0.79, 16.993], [7.647, 9.614, 17.146], [3.436, 6.06, 19.014], [10.05, 4.286, 20.738], [2.279, 7.772, 20.937], [7.523, 4.291, 20.943], [2.275, 4.273, 20.932], [0.937, 2.412, 18.664], [10.009, 2.534, 22.694], [6.054, 7.781, 22.336], [3.391, 2.525, 21.224], [1.391, 9.261, 13.717], [10.39, 8.775, 14.683], [5.385, 6.147, 15.004], [10.372, 5.922, 14.429], [5.476, 9.8, 16.108], [0.966, 0.625, 16.805], [5.722, 5.221, 13.447], [1.761, 2.44, 16.593], [6.012, 9.491, 13.277], [2.225, 2.407, 14.698], [4.604, 9.668, 14.56], [8.408, 4.345, 17.615], [4.191, 0.927, 13.98], [1.661, 7.482, 13.23]]}, "run_times": ["melt and quench of 2 cells with the learned potential PET-MAD, 64 runs (158 atoms): 1,997 to 5,531 s each on 4 vCPUs (AMD EPYC, Intel Xeon).", "r²SCAN relaxation, 128 runs (158 atoms): 118 to 1,079 s each on 16 vCPUs (AMD EPYC, Intel Xeon).", "HSE06 single point, 4 runs (158 atoms): 459 to 984 s each on 16 vCPUs (AMD EPYC, Intel Xeon)."]}